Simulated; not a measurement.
{"formula": "Ca3BiP", "space_group": "Pnma", "property": "phonon spectrum", "method": {"name": "harmonic phonons by finite displacements in r²SCAN+rVV10", "program": "The DFT code for the forces and phonopy 4.13 for the interpolation, with our own scripts for the force constants and sums", "known_error": "In our tests of r²SCAN on insulators without moments, the highest optical frequency at Γ, without any longitudinal shift, was typically 1.3% from the measured one (91 crystals) and the entropy at 298 K 1.2% (62), with nine in ten within about 6 and 4%, but one soft polar mode was 30% too low."}, "notes": ["The force constants are from frozen waves at 8 distinct wavevectors, on a superlattice that is at least 14 Å across.", "The LO–TO splitting is from Born charges and ε∞ found by perturbation theory with r²SCAN.", "The optical frequencies at Γ are without the shift of the longitudinal modes.", "The sums over the modes are given whether or not the crystal survives to each temperature, and leave out anharmonicity and thermal expansion.", "An instability between the calculated wavevectors could be missed, as could a weak one to a uniform strain.", "The Debye temperature is that of a Debye spectrum with the same mean frequency, and can lie far from the usual one, which rests on the sound waves.", "The dispersion's lines are in the reciprocal axes of the conventional cell, and run from Γ up to the wave that doubles the primitive cell. A point with * is interpolated, which is least sure for the lowest branches, and can make a real mode imaginary. At ζ = 0 the longitudinal modes have their shift for that direction.", "Wavevectors q are in the reciprocal axes of the conventional cell.", "The vibrations are calculated without spin–orbit coupling, which can shift them with such heavy atoms.", "The remaining notes are on the crystal's structure and ground state.", "Without spin–orbit coupling, the gap in r²SCAN+rVV10 of a compound of Pb, Bi or Po can be far wider than the real one, as it is in PbTe and Bi₂Te₃.", "With spin–orbit coupling a gap in r²SCAN+rVV10 is usually too narrow, so it needn't be nearer the real one than the gap without."], "values": {"has_imaginary_modes": false, "highest_frequency_cm-1": 345, "optical_frequencies_at_gamma_cm-1": [39, 49, 52, 53, 54, 55, 60, 62, 62, 74, 74, 77, 82, 83, 94, 96, 100, 100, 108, 110, 111, 112, 118, 123, 132, 137, 138, 143, 154, 159, 159, 160, 160, 162, 165, 166, 170, 174, 203, 204, 205, 211, 244, 258, 263, 264, 264, 266, 275, 283, 289, 291, 294, 294, 307, 314, 315], "highest_longitudinal_frequency_at_gamma_cm-1": 345, "frequencies_at_zone_boundary_cm-1": {"q = (1/2, 0, 1/2)": [26, 26, 41, 41, 44, 44, 48, 48, 49, 49, 54, 54, 78, 78, 84, 84, 89, 89, 102, 102, 113, 113, 116, 116, 122, 122, 129, 129, 129, 129, 152, 152, 152, 152, 153, 153, 157, 157, 172, 172, 204, 204, 209, 209, 234, 234, 260, 260, 269, 269, 270, 270, 292, 292, 294, 294, 299, 299, 315, 315], "q = (0, 1/2, 1/2)": [27, 27, 36, 36, 45, 45, 50, 50, 56, 56, 60, 60, 79, 79, 84, 84, 92, 92, 102, 102, 108, 108, 116, 116, 138, 138, 141, 141, 145, 145, 149, 149, 158, 158, 167, 167, 171, 171, 174, 174, 180, 180, 187, 187, 209, 209, 211, 211, 277, 277, 280, 280, 294, 294, 294, 294, 315, 315, 316, 316], "q = (0, 1/2, 0)": [32, 32, 36, 36, 44, 44, 50, 50, 57, 57, 67, 67, 75, 75, 77, 77, 86, 86, 101, 101, 108, 108, 110, 110, 123, 123, 131, 131, 148, 148, 153, 153, 155, 155, 164, 164, 165, 165, 181, 181, 184, 184, 198, 198, 204, 204, 252, 252, 264, 264, 266, 266, 292, 292, 294, 294, 312, 312, 331, 331], "q = (0, 0, 1/2)": [32, 32, 38, 38, 44, 44, 49, 49, 50, 50, 66, 66, 70, 70, 89, 89, 92, 92, 99, 99, 111, 111, 112, 112, 121, 121, 136, 136, 146, 146, 155, 155, 158, 158, 162, 162, 169, 169, 179, 179, 182, 182, 184, 184, 205, 205, 244, 244, 273, 273, 280, 280, 290, 290, 298, 298, 309, 309, 314, 314], "q = (1/2, 1/2, 1/2)": [33, 33, 33, 33, 43, 43, 43, 43, 52, 52, 52, 52, 83, 83, 83, 83, 101, 101, 101, 101, 108, 108, 108, 108, 128, 128, 128, 128, 141, 141, 141, 141, 157, 157, 157, 157, 178, 178, 178, 178, 190, 190, 190, 190, 239, 239, 239, 239, 272, 272, 272, 272, 293, 293, 293, 293, 310, 310, 310, 310], "q = (1/2, 1/2, 0)": [34, 34, 34, 34, 45, 45, 45, 45, 58, 58, 58, 58, 79, 79, 79, 79, 100, 100, 100, 100, 113, 113, 113, 113, 137, 137, 137, 137, 148, 148, 148, 148, 166, 166, 166, 166, 175, 175, 175, 175, 182, 182, 182, 182, 207, 207, 207, 207, 281, 281, 281, 281, 290, 290, 290, 290, 318, 318, 318, 318], "q = (1/2, 0, 0)": [40, 40, 42, 42, 44, 44, 47, 47, 49, 49, 63, 63, 70, 70, 85, 85, 85, 85, 108, 108, 110, 110, 122, 122, 122, 122, 131, 131, 148, 148, 152, 152, 155, 155, 163, 163, 175, 175, 177, 177, 180, 180, 188, 188, 202, 202, 243, 243, 281, 281, 281, 281, 283, 283, 296, 296, 312, 312, 316, 316]}, "dispersion_cm-1": {"(ζ, 0, 0)": {"ζ = 0": [0, 0, 0, 39, 49, 52, 54, 55, 56, 60, 62, 62, 74, 74, 77, 82, 83, 96, 100, 100, 102, 108, 110, 111, 113, 118, 124, 131, 137, 138, 143, 154, 159, 159, 160, 161, 165, 166, 170, 174, 178, 203, 204, 205, 211, 243, 258, 264, 264, 264, 266, 275, 283, 291, 294, 294, 301, 314, 315, 330], "ζ = 1/4*": [25, 26, 35, 41, 46, 47, 50, 54, 54, 55, 63, 65, 67, 76, 79, 81, 87, 91, 92, 99, 109, 111, 116, 116, 121, 125, 126, 133, 134, 141, 149, 153, 157, 159, 162, 165, 166, 166, 170, 177, 182, 194, 196, 197, 203, 233, 243, 250, 271, 272, 276, 284, 289, 293, 293, 294, 294, 314, 316, 325], "ζ = 1/2": [40, 40, 42, 42, 44, 44, 47, 47, 49, 49, 63, 63, 70, 70, 85, 85, 85, 85, 108, 108, 110, 110, 122, 122, 122, 122, 131, 131, 148, 148, 152, 152, 155, 155, 163, 163, 175, 175, 177, 177, 180, 180, 188, 188, 202, 202, 243, 243, 281, 281, 281, 281, 283, 283, 296, 296, 312, 312, 316, 316]}, "(0, ζ, 0)": {"ζ = 0": [0, 0, 0, 39, 49, 52, 53, 54, 55, 60, 62, 74, 74, 77, 81, 82, 83, 94, 96, 100, 102, 108, 110, 111, 113, 118, 123, 131, 138, 141, 143, 154, 159, 159, 160, 162, 165, 166, 170, 174, 174, 203, 204, 205, 211, 243, 258, 263, 264, 264, 267, 275, 283, 289, 293, 294, 294, 307, 314, 345], "ζ = 1/4*": [17, 20, 31, 38, 46, 48, 51, 52, 58, 58, 63, 71, 74, 77, 79, 80, 82, 92, 98, 101, 105, 108, 111, 111, 117, 123, 127, 131, 139, 143, 145, 154, 159, 159, 161, 163, 163, 168, 171, 172, 180, 198, 203, 203, 204, 226, 254, 258, 264, 264, 265, 267, 291, 293, 294, 294, 300, 314, 316, 341], "ζ = 1/2": [32, 32, 36, 36, 44, 44, 50, 50, 57, 57, 67, 67, 75, 75, 77, 77, 86, 86, 101, 101, 108, 108, 110, 110, 123, 123, 131, 131, 148, 148, 153, 153, 155, 155, 164, 164, 165, 165, 181, 181, 184, 184, 198, 198, 204, 204, 252, 252, 264, 264, 266, 266, 292, 292, 294, 294, 312, 312, 331, 331]}, "(0, 0, ζ)": {"ζ = 0": [0, 0, 0, 39, 49, 52, 53, 54, 55, 60, 62, 62, 74, 74, 77, 82, 94, 95, 96, 100, 100, 109, 110, 111, 113, 118, 123, 132, 137, 138, 143, 154, 159, 160, 160, 162, 162, 166, 170, 174, 178, 203, 204, 205, 211, 243, 258, 263, 264, 264, 266, 275, 284, 289, 291, 294, 307, 314, 315, 328], "ζ = 1/4*": [23, 26, 35, 42, 43, 45, 48, 51, 54, 56, 61, 65, 72, 75, 79, 81, 95, 97, 98, 98, 105, 106, 111, 113, 118, 120, 127, 135, 138, 142, 151, 153, 154, 160, 163, 163, 165, 165, 177, 178, 180, 192, 195, 195, 204, 236, 243, 250, 264, 270, 284, 284, 286, 287, 291, 297, 302, 314, 315, 323], "ζ = 1/2": [32, 32, 38, 38, 44, 44, 49, 49, 50, 50, 66, 66, 70, 70, 89, 89, 92, 92, 99, 99, 111, 111, 112, 112, 121, 121, 136, 136, 146, 146, 155, 155, 158, 158, 162, 162, 169, 169, 179, 179, 182, 182, 184, 184, 205, 205, 244, 244, 273, 273, 280, 280, 290, 290, 298, 298, 309, 309, 314, 314]}}, "density_of_states": {"bin_width_cm-1": 20, "percent_of_modes": [0, 5, 13, 6, 7, 9, 8, 9, 10, 6, 3, 3, 2, 5, 9, 5, 1, 0]}, "mean_frequency_cm-1": 155, "mean_frequency_by_element_cm-1": {"Ca": 157, "Bi": 61, "P": 245}, "debye_temperature_of_the_mean_frequency_K": 298, "widest_gap_cm-1": 0, "zero_point_energy_meV_per_atom": 28.9, "vibrational_free_energy_meV_per_atom": {"50 K": 28, "100 K": 22, "200 K": -1, "298 K": -35, "600 K": -182, "1000 K": -436}, "vibrational_entropy_J_per_K_mol_atoms": {"50 K": 6.0, "100 K": 15.0, "200 K": 28.6, "298 K": 37.7, "600 K": 54.6, "1000 K": 67.2}, "isochoric_heat_capacity_J_per_K_mol_atoms": {"50 K": 9.2, "100 K": 16.6, "200 K": 22.0, "298 K": 23.5, "600 K": 24.6, "1000 K": 24.8}, "isochoric_specific_heat_at_298_K_J_per_g_K": 0.326, "mean_on_site_force_constant_N_per_m": {"Ca": 70, "Bi": 59, "P": 119}, "rms_displacement_along_one_axis_at_298_K_Å": {"Ca": 0.132, "Bi": 0.127, "P": 0.098}, "rms_displacement_along_one_axis_at_0_K_Å": {"Ca": 0.059, "Bi": 0.04, "P": 0.052}, "rms_displacement_by_axis_at_298_K_Å": {"Ca": {"a": 0.128, "b": 0.133, "c": 0.135}, "Bi": {"a": 0.121, "b": 0.128, "c": 0.131}, "P": {"a": 0.094, "b": 0.099, "c": 0.1}}}, "structure": {"cell": {"a": 7.785, "b": 10.643, "c": 7.479}, "sites": [["Ca", "4c", 0.0385, 0.25, 0.0992], ["Ca", "8d", 0.1986, 0.0506, 0.6961], ["Bi", "4c", 0.4391, 0.25, 0.9842], ["P", "4a", 0, 0, 0]], "relaxed_in": "r²SCAN+rVV10", "starting_structure": "a calculated one from the Open Quantum Materials Database"}, "ground_state": {"method": "r²SCAN+rVV10", "program": "dft", "energy_above_hull_meV_per_atom": 0, "magnetic_order": "none"}, "notes_on_the_results": {"notes": ["The zone's boundary is listed only where a wave doubles the cell. The softest mode there has 75% of its kinetic energy on Bi and 22% on Ca. Ca moves furthest.", "The spectrum has no gap wider than 6 cm⁻¹."]}, "run_times": {"this_property": ["r²SCAN+rVV10 single point, 81 runs: from 16 s (20 atoms, 64 k-points) to 1.7 min (40 atoms, 32 k-points) on 16 vCPUs (AMD EPYC), summing to 81 min.", "r²SCAN DFPT permittivity and Born charges with their ground state (20 atoms, 36 k-points, further k-points of its own for the field's response): 1.9 min on 16 vCPUs (AMD EPYC).", "phonopy, phonon spectrum and thermal properties from given force constants (20 atoms): 3 s on 4 vCPUs (AMD EPYC).", "phonopy, phonon density of states from given force constants (20 atoms): 2 s on 4 vCPUs (AMD EPYC).", "phonopy, phonon dispersion from given force constants (20 atoms): 2 s on 4 vCPUs (AMD EPYC).", "Together these used 22 vCPU-hours."]}}